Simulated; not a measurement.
{"material": "amorphous Ge₃₅Sb₂₄Te₂₉S₁₂", "nominal_atomic_percent": {"Ge": 35.0, "S": 12.0, "Sb": 24.0, "Te": 29.0}, "how_its_cells_were_made": "A learned potential (a NEP) cooled 6 melts of about 100 atoms (starting temperature 1200 K) at 0.7 K/ps, under 0.3 GPa, and another, PET-MAD, annealed them. VASP, in r²SCAN+rVV10 without spin, then relaxed each glass's atoms and volume at 0 K. The melts were cooled under a load, which was chosen to bring six trial glasses near their measured densities. So fast a quench leaves more disorder than a real glass has, and the composition may really crystallise or unmix.", "cell": "Number 1 of 6. One cell's values scatter about the glass's.", "atoms_in_the_cell": {"Ge": 35, "S": 12, "Sb": 24, "Te": 29}, "structure": {"method": "A learned potential's quench, last relaxed in r²SCAN+rVV10 by our DFT code.", "cubic_cell_side_angstrom": 14.441, "positions_angstrom": {"Ge": [[4.69, 3.39, 6.77], [7.18, 4.52, 2.14], [7.57, 0.06, 9.2], [11.75, 5.32, 11.93], [11.14, 10.38, 3.34], [8.38, 11.72, 5.33], [12.63, 5.17, 7.24], [7.61, 1.59, 11.16], [6.51, 0.74, 13.22], [3.7, 2.91, 3.34], [10.0, 13.66, 11.88], [4.97, 8.1, 14.34], [4.47, 11.93, 6.15], [12.32, 4.2, 2.95], [6.1, 8.54, 8.23], [6.9, 9.9, 4.37], [11.53, 0.8, 2.16], [5.19, 11.66, 14.23], [1.36, 2.97, 0.06], [2.7, 11.18, 0.2], [4.11, 4.44, 13.69], [11.79, 3.55, 13.88], [6.53, 9.78, 13.21], [12.31, 8.43, 10.06], [0.06, 5.34, 8.87], [7.95, 14.14, 0.6], [13.54, 10.3, 8.81], [1.07, 11.72, 2.06], [4.86, 2.2, 14.33], [9.74, 2.2, 0.35], [12.35, 12.52, 3.72], [8.39, 6.16, 11.07], [13.7, 1.48, 5.62], [9.46, 7.1, 4.97], [13.02, 14.12, 9.67]], "S": [[9.38, 11.21, 2.26], [12.74, 5.05, 0.88], [10.4, 5.09, 10.01], [5.68, 2.5, 2.01], [9.81, 1.47, 11.81], [4.82, 4.42, 4.73], [9.2, 7.37, 2.64], [8.94, 12.62, 13.52], [2.85, 1.14, 0.26], [10.77, 14.1, 4.0], [4.74, 10.65, 4.19], [6.16, 12.78, 1.44]], "Sb": [[12.51, 8.44, 2.01], [2.18, 0.03, 11.97], [2.21, 7.97, 3.38], [7.84, 9.27, 1.92], [0.98, 2.8, 9.24], [10.86, 9.48, 12.12], [11.7, 2.69, 6.96], [14.11, 13.21, 5.64], [1.47, 7.04, 7.28], [5.63, 6.22, 12.57], [8.69, 1.15, 7.02], [10.87, 6.93, 8.29], [6.53, 3.88, 10.23], [4.98, 14.05, 8.78], [1.18, 5.59, 4.72], [12.62, 2.32, 9.64], [3.51, 7.22, 10.93], [1.99, 10.9, 6.83], [9.11, 12.39, 9.71], [0.08, 9.8, 3.59], [4.55, 0.27, 6.0], [12.85, 6.19, 4.74], [13.96, 6.71, 11.18], [3.48, 8.67, 5.84]], "Te": [[13.15, 9.38, 13.81], [1.68, 9.6, 9.35], [2.8, 4.93, 1.52], [13.58, 8.64, 6.65], [7.46, 3.73, 7.49], [5.29, 6.7, 2.13], [1.35, 11.86, 12.54], [4.94, 13.35, 12.15], [1.91, 13.43, 3.89], [9.94, 3.05, 3.03], [6.72, 11.32, 7.51], [7.96, 4.11, 14.02], [12.52, 13.02, 12.0], [1.15, 13.66, 9.21], [13.7, 1.66, 13.61], [6.88, 7.54, 5.66], [8.35, 8.49, 9.8], [10.24, 9.65, 5.75], [11.26, 13.06, 7.95], [9.99, 6.98, 13.18], [13.95, 2.07, 3.03], [4.45, 6.02, 8.44], [1.47, 2.61, 6.51], [13.23, 12.91, 1.28], [4.28, 2.06, 10.03], [4.8, 9.77, 11.06], [2.36, 8.6, 14.22], [2.03, 4.17, 12.24], [7.08, 0.29, 4.86]]}}, "density": {"method": "The volume that VASP's r²SCAN+rVV10 gave after the learned potential's quench.", "known_error": "It was about 4% under the measured density in 32 chalcogenide glasses and films.", "g_per_cm3": 5.27}, "thermal_conductivity": {"method": "Calculated by the harmonic theory of Allen and Feldman, in r²SCAN+rVV10 without spin, by our plane-wave PAW DFT code. That relaxed the cell's atoms again at its volume, to 0.003 eV/Å, and found its force constants by perturbation theory, at 300 eV and Γ. They were interpolated to 4×4×4 wavevectors. The long-ranged forces of the Born charges are left out in this cell, where the filled and empty levels at that k-point, which may be a defect's, lie within 0.5 eV, and the levels there are smeared by 0.05 eV. A mode's diffusivity sums its couplings to the others by the heat flux, and we gave that sum's delta function a Gaussian's standard deviation of 0.38 meV, which is four spacings of the lower half of the modes. The modes have Bose–Einstein statistics, and the structure is frozen at every temperature. Anharmonicity, the long free paths of sound waves, any electrons' heat and a film's interfaces are left out.", "known_error": "It usually reads low, and it failed its check on changes. For about 35 chalcogenide glasses and films at room temperature, it gave a median of about 0.75 of the measured value, and 0.6 to 1.15 for eight in ten. Most bulk selenides read about 0.7, as did Ge₂Sb₂Te₅, the best-measured film, while one laboratory's films and two Te-rich glasses mostly read high. It followed the changes among bulk Ge–Ga–Se glasses, but among like tellurides it did worse than assuming none. Other temperatures are unchecked, and many such glasses soften or crystallise below 600 K.", "at_300_k_w_per_m_k": 0.158, "along_x_y_and_z_at_300_k_w_per_m_k": [0.178, 0.151, 0.146], "by_temperature_w_per_m_k": {"100 K": 0.147, "150 K": 0.154, "200 K": 0.156, "250 K": 0.158, "300 K": 0.158, "400 K": 0.159, "500 K": 0.16, "600 K": 0.16}}, "run_times": ["r²SCAN+rVV10 relaxation, perturbation theory and Allen–Feldman sums in our DFT code (100 atoms): 860 s on 16 vCPUs (AMD EPYC)."]}